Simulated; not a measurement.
{"formula": "CuCr4RhSe8", "space_group": "F-43m", "property": "surface energy and work function", "of": {"face": "(1 1 0)", "termination": "half a plane of Cr2Se4, with CuCr2RhSe4 at 1.83 Å beneath it as cut"}, "method": {"name": "r²SCAN on a slab", "program": "dft"}, "notes": ["The cut leaves half of one plane on each side, and a face that ends in a whole plane can have very different values.", "The cut breaks 10.4 Cr–Se (2.55 Å) and 2.6 Cu–Se (2.39 Å) bonds per nm², for the two new faces together.", "The slab is bare and stoichiometric. A learned potential (PET-OMat) chose its cut and starting positions, from which r²SCAN relaxed it.", "The remaining notes are on the crystal's structure and ground state.", "Without a U, r²SCAN can turn an insulating sulfide or selenide with moments into a metal, as r²SCAN did GaV₄S₈ in our tests, though most such metals had no gap in HSE06 either.", "r²SCAN can give a metal moments that are too large, or that the real one lacks, and can choose the wrong order."], "caution": "Some of these results are doubtful; see the notes after them.", "values": {"surface_energy_J_per_m2": null, "work_function_eV": null}, "structure": {"cell": {"a": 10.424}, "sites": [["Cu", "4a", 0, 0, 0], ["Cr", "16e", 0.6277, 0.6277, 0.6277], ["Rh", "4c", 0.25, 0.25, 0.25], ["Se", "16e", 0.3834, 0.3834, 0.3834], ["Se", "16e", 0.8678, 0.8678, 0.8678]], "relaxed_in": "r²SCAN", "starting_structure": "a calculated one from the Open Quantum Materials Database", "slab": {"atoms": 42, "thickness_A": 11.1, "surface_cell": {"a": 7.37, "b": 10.42, "gamma": 90.0}}}, "ground_state": {"method": "r²SCAN", "program": "dft", "energy_above_hull_meV_per_atom": 68, "magnetic_order": "ferromagnetic", "kind_of_order_is_decided_in_this_method": false}, "notes_on_the_results": {"notes": ["The slab, or the cell that it's set against, may not have kept the crystal's state of spins and orbitals. So its figures are unreliable, and none is given as a value.", "The remaining notes are on the crystal's structure and ground state.", "The magnetic order is undecided, since the lowest states are too close to rank with confidence."], "on_the_method": {"known_error": "None applies, since it gives no value."}}, "run_times": {"this_property": ["The learned potential PET-OMat, first guess at the structure, which DFT may not use (14 atoms): 9 s on 4 vCPUs (Intel Xeon).", "The learned potential PET-OMat, screening and relaxations of candidate slabs, 3 runs (at most 96 atoms): from 90 s (1 face) to 3.0 min (7 faces) on 16 vCPUs (AMD EPYC), summing to 6.3 min.", "r²SCAN relaxation in a fixed cell, 4 runs (spin-polarised, cell with vacuum): from 1.7 min (28 atoms, 25 k-points, 5 steps) to 8.1 min (42 atoms, 20 k-points, 9 steps) on 16 vCPUs (Intel Xeon), summing to 14 min.", "r²SCAN single point, 7 runs (spin-polarised): from 96 s (28 atoms, 64 k-points, cell with vacuum) to 4.4 min (14 atoms, 832 k-points) on 16 vCPUs, summing to 18 min.", "Together these used 10 vCPU-hours.", "These runs were for 4 cuts of its faces together."]}}